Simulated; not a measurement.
{"formula": "BiInSn2Te4", "space_group": "I-4m2", "property": "relaxed structure and formation energy", "method": {"name": "r²SCAN+rVV10", "program": "dft"}, "notes": ["A learned potential took the relaxation's first steps, and DFT finished it. No distortion of lower symmetry was looked for, except any that an order of spins or orbitals brings, so the crystal may be unstable against one.", "The hull is built from a list of measured and predicted phases of these elements, in the same method. Most of those were relaxed by a learned potential and then loosely by DFT, which in a few left the potential's cell as it was.", "Without spin–orbit coupling, which lowers free atoms of Tl, Pb, Bi and Po, the cohesive energy is too high.", "The states at the Fermi level are averaged over about 0.1 eV.", "A label such as Sn1 counts that element's sites, in the structure's order.", "Our list of phases has no other structure of this formula, so none was compared."], "values": {"formation_energy_eV_per_atom": -0.262, "energy_above_hull_meV_per_atom": 48, "cohesive_energy_eV_per_atom": 3.03, "band_gap_eV": 0.0, "states_at_fermi_level_per_eV_per_atom": 0.21, "unenhanced_sommerfeld_coefficient_mJ_per_K2_per_mol_of_atoms": 0.49, "density_g_per_cm3": 7.0, "volume_Å3_per_atom": 31.77, "magnetic_order": "none", "formation_energy_with_spin_orbit_eV_per_atom": -0.266, "band_gap_with_spin_orbit_eV": 0.0, "states_at_fermi_level_with_spin_orbit_per_eV_per_atom": 0.08, "dimensions_of_bonding": 3, "is_polar": false, "nearest_neighbours_Å": {"Sn–Te": 3.15, "Bi–Te": 3.16, "In–Te": 3.17}, "neighbours": {"Bi": "6 Te (2 at 3.16 and 4 at 3.17 Å) [BiTe₆ octahedron]", "In": "6 Te at 3.17 Å [InTe₆ octahedron]", "Sn1": "6 Te (2 at 3.16 and 4 at 3.17 Å) [SnTe₆ octahedron]", "Sn2": "6 Te (2 at 3.15 and 4 at 3.17 Å) [SnTe₆ octahedron]", "Te1": "1 Bi at 3.16 Å, 3 Sn (1 at 3.16 and 2 at 3.17 Å) and 2 In at 3.17 Å", "Te2": "3 Sn (1 at 3.15 and 2 at 3.17 Å), 1 In at 3.17 Å and 2 Bi at 3.17 Å"}, "lowest_mixture_of_other_formulas": [{"formula": "SnTe", "space_group": "Fm-3m", "share_of_atoms": 0.417, "formation_energy_eV_per_atom": -0.283, "structure_is_from": "the Materials Project"}, {"formula": "Bi2SnTe4", "space_group": "R-3m", "share_of_atoms": 0.292, "formation_energy_eV_per_atom": -0.279, "structure_is_from": "the Materials Project"}, {"formula": "InTe", "space_group": "R3m", "share_of_atoms": 0.167, "formation_energy_eV_per_atom": -0.439, "structure_is_by_analogy": true}, {"formula": "BiInTe", "space_group": "Pnma", "share_of_atoms": 0.125, "formation_energy_eV_per_atom": -0.305, "structure_is_from": "OQMD"}], "energy_above_that_mixture_meV_per_atom": 48}, "structure": {"cell": {"a": 6.342, "c": 12.64}, "sites": [["Bi", "2a", 0, 0, 0], ["In", "2c", 0, 0.5, 0.25], ["Sn", "2b", 0, 0, 0.5], ["Sn", "2d", 0, 0.5, 0.75], ["Te", "4e", 0, 0, 0.2499], ["Te", "4f", 0, 0.5, 0.5009]], "relaxed_in": "r²SCAN+rVV10", "before_relaxation": {"source": "a calculated one from the Alexandria database", "space_group": "I-4m2", "cell": {"a": 6.418, "c": 12.787}, "sites": [["Bi", "2a", 0, 0, 0], ["In", "2c", 0, 0.5, 0.25], ["Sn", "2b", 0, 0, 0.5], ["Sn", "2d", 0, 0.5, 0.75], ["Te", "4e", 0, 0, 0.2487], ["Te", "4f", 0, 0.5, 0.5018]]}}, "notes_on_the_results": {"notes": ["The values with spin–orbit coupling rest on a further run, with no atom moved. All the others leave it out. The coupling's change in the states at the Fermi level is only rough, above all near a band's edge, since its tetrahedra aren't corrected for the bands' curvature.", "Through its 6 Te, Bi shares edges with 4 In and 8 Sn, and corners with 4 Bi (Bi–Te–Bi 180°) and 2 Sn. Through its 6 Te, In shares edges with 4 Bi and 8 Sn, and corners with 4 In (In–Te–In 180°) and 2 Sn. Through its 6 Te, Sn1 shares edges with 4 Bi, 4 In and 4 Sn, and corners with 2 Bi and 4 Sn (Sn–Te–Sn 180°). Through its 6 Te, Sn2 shares edges with 4 Bi, 4 In and 4 Sn, and corners with 2 In and 4 Sn (Sn–Te–Sn 180°).", "The formation energy is relative to rhombohedral Bi, fcc In, grey Sn and trigonal Te.", "No lower state came from starting with parallel or opposed spins.", "It has no gap, as the valence and conduction bands overlap, by at least 0.43 eV.", "With spin–orbit coupling it has no gap, as the valence and conduction bands touch. Without it there is none, as they overlap by at least 0.43 eV."], "on_the_method": {"known_error": "On compounds with a large volume per atom in our tests, it missed measured formation enthalpies by 0.06 eV per atom and volumes by 1.7% on average. Its competing phases and elements may have used any of our builds. Put on one zero, their energies agreed within 0.13 meV per atom in nine of ten, but about one magnetic run in fifty ended in another state."}}, "run_times": {"relaxation_and_ground_state": ["The learned potential PET-MAD, first guess at the structure, which DFT may not use (8 atoms): 13 s on 4 vCPUs (AMD EPYC).", "r²SCAN+rVV10 single point, 6 runs (8 atoms): from 8 s (128 k-points, light settings) to 24 s (32 k-points, spin-polarised) on 4 vCPUs (AMD EPYC), summing to 94 s.", "r²SCAN+rVV10 single point, 2 runs (16 atoms, 64 k-points, spin-polarised, light settings): 13 s each on 16 vCPUs (AMD EPYC).", "r²SCAN+rVV10 relaxation (8 atoms, 147 k-points, 5 steps): 11 s on 16 vCPUs (AMD EPYC).", "r²SCAN+rVV10 single point with band energies, 3 runs (8 atoms, 200 k-points): from 11 s (bands at 51 k-points) to 22 s (bands at 280 k-points) on 16 vCPUs (AMD EPYC), summing to 47 s.", "r²SCAN+rVV10 single point with band energies (8 atoms, 200 k-points, bands at 35 k-points): 24 s on 4 vCPUs (AMD EPYC).", "r²SCAN+rVV10 single point with density of states (8 atoms, 75 k-points, 600-point k-mesh for the density of states): 37 s on 4 vCPUs (AMD EPYC).", "r²SCAN+rVV10+SOC single point with density of states (8 atoms, 75 k-points, 600-point k-mesh for the density of states): 63 s on 16 vCPUs (AMD EPYC).", "r²SCAN+rVV10+SOC single point with band energies (8 atoms, 75 k-points, bands at 12 k-points): 12 s on 16 vCPUs (AMD EPYC).", "Together these used 54 vCPU-minutes."]}}